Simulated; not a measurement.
{"formula": "Ga2Sn2S5", "space_group": "Pna2_1", "property": "relaxed structure and ground state", "method": {"name": "vdW-DF-cx", "program": "VASP 6.6.1", "in_general": "The crystal is relaxed with density functional theory in VASP, a plane-wave PAW code, using vdW-DF-cx, a nonlocal van der Waals functional, with spin. DFT starts from a learned potential's guess (PET-MAD or PET-OMat) where that lies near the starting structure, and from the starting structure too where the guess goes far. A few collinear magnetic orders are tried wherever a moment survives, and the relaxation keeps the starting symmetry unless such an order lowers it. All this is at 0 K, for perfectly ordered crystals, without zero-point energy, spin–orbit coupling or a Hubbard U. VASP gives the energies, forces and stresses, and our own optimiser moves the atoms and the cell, with the stress corrected for the finite cutoff."}, "values": {"volume_Å3_per_atom": 22.92, "density_g_per_cm3": 4.32, "formation_energy_eV_per_atom": -0.63, "band_gap_eV": 1.48, "least_direct_gap_eV": 1.55, "magnetic_order": "none"}, "structure": {"cell": {"a": 12.302, "b": 6.184, "c": 10.845}, "sites": [["Ga", "4a", 0.179, 0.1377, 0], ["Ga", "4a", 0.2329, 0.631, 0.1707], ["Sn", "4a", 0.0197, 0.4441, 0.5247], ["Sn", "4a", 0.0499, 0.0524, 0.3027], ["S", "4a", -0.0007, 0.1319, 0.0596], ["S", "4a", 0.0581, 0.6328, 0.2502], ["S", "4a", 0.17, 0.9496, 0.8177], ["S", "4a", 0.2135, 0.486, 0.6507], ["S", "4a", 0.2245, 0.4899, 0.9768]], "relaxed_in": "vdW-DF-cx", "starting_structure": "a measured one from the Crystallography Open Database", "before_relaxation": {"space_group": "Pna2_1", "cell": {"a": 12.41, "b": 6.22, "c": 10.88}, "sites": [["Ga", "4a", 0.1804, 0.145, 0], ["Ga", "4a", 0.2321, 0.6374, 0.1695], ["Sn", "4a", 0.0212, 0.4455, 0.527], ["Sn", "4a", 0.0452, 0.0508, 0.3004], ["S", "4a", 0.0031, 0.138, 0.0578], ["S", "4a", 0.0595, 0.6377, 0.246], ["S", "4a", 0.1711, 0.964, 0.8156], ["S", "4a", 0.2142, 0.4879, 0.6471], ["S", "4a", 0.2271, 0.4934, 0.9778]]}}, "measured": ["Measured at an unlisted temperature: a = 12.410 Å, b = 6.220 Å and c = 10.880 Å (Acta Crystallographica C 39, 814, 1983; COD 2020143). The relaxed volume is 1.8% smaller. In the measured cell, the relaxed fractional coordinates put every atom within 0.10 Å of its measured place."], "notes_on_the_results": {"notes": ["Relaxed Ga₂Sn₂S₅: space group Pna2_1, 36 atoms in the primitive cell, 22.92 Å³ per atom, 4.32 g/cm³", "Neighbours: Ga1 and Ga2 have 4 S at 2.26 to 2.32 Å [GaS₄ tetrahedron, angles 101 to 119°]. Sn1 has 5 S at 2.66 to 3.23 Å and 1 Sn at 3.44 Å [1 more S at 3.59 Å]. Sn2 has 6 S at 2.66 to 3.38 Å and 1 Sn at 3.44 Å [1 more S at 3.64 Å]. S1 has 1 Ga at 2.30 Å and 3 Sn (1 at 2.66, 1 at 2.75 and 1 at 3.07 Å). S2 has 1 Ga at 2.32 Å and 3 Sn (1 at 2.66, 1 at 2.67 and 1 at 3.23 Å). S3 and S4 have 2 Ga at 2.29 to 2.30 Å (107 to 109° apart) and 1 Sn at 2.71 to 2.76 Å. S5 has 2 Ga at 2.26 and 2.28 Å (106° apart) and 1 Sn at 3.08 Å. The shortest Ga–Sn distance is 3.52 Å and Ga–Ga 3.63 Å.", "Formation energy: −0.630 eV per atom, from α-Ga (space group Cmce), white Sn (space group I4_1/amd; vdW-DF-cx puts this form 56 meV per atom lower than grey Sn) and orthorhombic S₈ (space group Fddd).", "Magnetism: no moments survive from a start with parallel spins.", "Band gap (vdW-DF-cx): 1.48 eV, indirect, from a point near k = (0, 0.25, 0) to a point near k = (0.5, 0.34, 0.07). At their nearest, the two edges' k-points lie 0.27 Å⁻¹ apart. The least direct gap is 1.55 eV, at a point near k = (0, 0.29, 0). Here k is in the reciprocal axes of the conventional cell."]}, "run_times": {"this_calculation": ["The learned potential PET-MAD, first guess at the structure, which DFT may not use (36 atoms): 17 s on 4 vCPUs (AMD EPYC).", "VASP, vdW-DF-cx single point, 2 runs (36 atoms): 4.7 min (8 k-points, spin-polarised, light settings) and 7.2 min (45 k-points) on 32 vCPUs.", "The learned potential PET-OMat, finite-difference Hessian to precondition DFT's relaxation (36 atoms): 24 s on 4 vCPUs (AMD EPYC).", "VASP, vdW-DF-cx relaxation (36 atoms, 8 k-points, 5 steps): 11 min on 32 vCPUs (AMD EPYC).", "VASP, vdW-DF-cx single point with band energies (36 atoms, 12 k-points, bands at 84 k-points): 52 min on 32 vCPUs (Intel Xeon).", "Together these used 40 vCPU-hours."]}}